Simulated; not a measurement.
{"formula": "AgTeS", "space_group": "P1", "property": "effective masses", "method": {"name": "r²SCAN+rVV10 without spin–orbit coupling or phonons, as the bare bands' conductivity masses, averaged over each edge's carriers at 300 K", "program": "The DFT code and BoltzTraP2 26.3.1"}, "notes": ["A carrier's mass is the harmonic mean over directions.", "The distance to the next band is the least at one k-point, among the states within 0.1 eV of the edge.", "Spin–orbit coupling on its heavy atoms can change the masses markedly.", "Coordinates of k are in the reciprocal axes of the conventional cell.", "The remaining notes are on the crystal's structure and ground state.", "r²SCAN+rVV10 puts Cu's and Ag's filled d levels too high, so such a compound's gap is typically 0.6 to 1.1 eV too narrow, and can close."], "caution": "Some of these results are doubtful; see the notes after them.", "values": {"electron_mass_mₑ": 0.27, "electron_masses_by_direction_mₑ": {"at 12° from b": 0.13, "at 12° from [1−11]": 0.46, "at 16° from the normal to the bc plane": 0.73}, "electron_density_of_states_mass_mₑ": 0.55, "effective_density_of_conduction_states_at_300_K_per_cm3": 1e+19, "conduction_bottom_at": "near k = (0.15, 0.49, 0.33)", "distance_to_the_next_conduction_band_eV": 0.75, "hole_mass_mₑ": 0.47, "hole_masses_by_direction_mₑ": {"at 13° from [101]": 0.24, "at 9° from b": 0.56, "at 24° from the normal to the bc plane": 2.1}, "hole_density_of_states_mass_mₑ": 0.84, "effective_density_of_valence_states_at_300_K_per_cm3": 1.9e+19, "valence_top_at": "near k = (0.46, 0.5, 0.03)", "distance_to_the_next_valence_band_eV": 0.7}, "structure": {"cell": {"a": 4.841, "b": 5.374, "c": 6.514, "alpha": 83.49, "beta": 72.12, "gamma": 63.93}, "sites": [["Ag", "1a", 0, 0, 0], ["Ag", "1a", 0.344, 0.3621, 0.2244], ["Te", "1a", 0.0507, 0.4879, 0.8605], ["Te", "1a", 0.7117, 0.6742, 0.5048], ["S", "1a", 0.4895, 0.8399, 0.1662], ["S", "1a", 0.6002, 0.2688, 0.559]], "relaxed_in": "r²SCAN+rVV10", "starting_structure": "a calculated one from the Alexandria database"}, "ground_state": {"method": "r²SCAN+rVV10", "program": "dft", "energy_above_hull_meV_per_atom": 98, "magnetic_order": "none"}, "notes_on_the_results": {"notes": ["The gap of these bands, 0.40 eV, is well under HSE06's with spin–orbit coupling, 0.78, so a light band's mass is probably too light.", "The remaining notes are on the crystal's structure and ground state.", "Started from a learned potential's guess instead, DFT relaxes the crystal into another form, with space group P1 and 23.85 Å³ per atom, which is 41 meV per atom lower, and which the energy above the hull doesn't count."], "on_the_method": {"known_error": "These bands' gap is far from HSE06's, which our tests don't cover, and a light band's mass can then be off by a factor of two or more."}}, "run_times": {"this_property": ["r²SCAN+rVV10 single point with band energies, 5 runs (6 atoms, 168 k-points): from 9 s (bands at 253 k-points) to 13 s (bands at 320 k-points) on 16 vCPUs (AMD EPYC), summing to 55 s.", "r²SCAN+rVV10 single point with band energies (6 atoms, 168 k-points, bands at 2 k-points): 19 s on 4 vCPUs (AMD EPYC).", "BoltzTraP2, band interpolation and Boltzmann transport (6 atoms, 2 bands, 708 irreducible k-points): 12 s on 4 vCPUs (AMD EPYC).", "Together these used 17 vCPU-minutes."]}}